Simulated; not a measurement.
{"formula": "Ba2BeN2", "space_group": "I4/mmm", "property": "relaxed structure and formation energy", "method": {"name": "r²SCAN", "program": "dft", "known_error": "On compounds other than oxides and halides in our tests, it missed measured formation enthalpies by 0.06 eV per atom and volumes by 1.6% on average. Its competing phases and elements may have used any of our builds. Put on one zero, their energies agreed within 0.13 meV per atom in nine of ten, but about one magnetic run in fifty ended in another state."}, "notes": ["A learned potential took the relaxation's first steps, and DFT finished it. No distortion of lower symmetry was looked for, except any that an order of spins or orbitals brings, so the crystal may be unstable against one.", "The hull is built from a list of measured and predicted phases of these elements, in the same method. Most of those were relaxed by a learned potential and then loosely by DFT, which in a few left the potential's cell as it was.", "The formation energy is relative to bcc Ba, hcp Be and N₂ molecules.", "Our list of phases has no other structure of this formula, so none was compared.", "The gap in r²SCAN is typically 20 to 30% too narrow, by our tests."], "values": {"formation_energy_eV_per_atom": -0.859, "energy_above_hull_meV_per_atom": 30, "cohesive_energy_eV_per_atom": 4.35, "band_gap_eV": 1.13, "gap_is_direct": true, "least_direct_gap_eV": 1.13, "density_g_per_cm3": 5.06, "volume_Å3_per_atom": 20.45, "magnetic_order": "none", "dimensions_of_bonding": 3, "is_polar": false, "nearest_neighbours_Å": {"Be–N": 1.54, "Ba–N": 2.7}, "neighbours": {"Ba": "5 N (1 at 2.70 and 4 at 2.92 Å) [BaN₅ square pyramid]", "Be": "2 N at 1.54 Å (180° apart)", "N": "1 Be at 1.54 Å and 5 Ba (1 at 2.70 and 4 at 2.92 Å)"}, "shortest_distances_of_other_pairs_Å": {"Ba–Be": 3.43, "Ba–Ba": 3.65}, "lowest_mixture_of_other_formulas": [{"formula": "BaBe2N2", "space_group": "I4/mcm", "share_of_atoms": 0.5, "formation_energy_eV_per_atom": -1.147, "structure_is_from": "the Materials Project"}, {"formula": "Ba12N7", "space_group": "P2/m", "share_of_atoms": 0.447, "formation_energy_eV_per_atom": -0.624, "structure_is_from": "our own calculations"}, {"formula": "BaN2", "space_group": "C2/c", "share_of_atoms": 0.053, "formation_energy_eV_per_atom": -0.68, "structure_is_from": "the Materials Project"}], "energy_above_that_mixture_meV_per_atom": 30}, "structure": {"cell": {"a": 4.104, "c": 12.141}, "sites": [["Ba", "4e", 0, 0, 0.3495], ["Be", "2a", 0, 0, 0], ["N", "4e", 0, 0, 0.1271]], "relaxed_in": "r²SCAN", "before_relaxation": {"source": "a calculated one, made by putting other elements into a structure from the Materials Project or the Crystallography Open Database and relaxing it with the learned potential PET-OMat", "space_group": "I4/mmm", "cell": {"a": 4.149, "c": 12.212}, "sites": [["Ba", "4e", 0, 0, 0.3496], ["Be", "2a", 0, 0, 0], ["N", "4e", 0, 0, 0.1274]]}}, "notes_on_the_results": {"notes": ["Through its 5 N, Ba shares edges with 8 Ba, and corners with 4 Ba (Ba–N–Ba 169°). That count leaves out Be.", "The relaxed crystal is itself among the listed phases, one built by analogy with a form of Ba₂ZnN₂.", "No moments survive from a start with parallel spins.", "The band gap is direct, at the zone-boundary point k = (0.5, 0.5, 0). The conduction bands are as low at the zone-boundary point k = (0, 0, 1), to within 0.01 eV. Here k is in the reciprocal axes of the conventional cell."]}, "run_times": {"relaxation_and_ground_state": ["The learned potential PET-MAD, first guess at the structure, which DFT may not use (5 atoms): 17 s on 4 vCPUs (Intel Xeon).", "r²SCAN single point, 2 runs (5 atoms): 5 s (100 k-points, spin-polarised) and 7 s (400 k-points) on 4 vCPUs (Intel Xeon 6975P-C).", "r²SCAN relaxation (5 atoms, 100 k-points, 5 steps): 11 s on 4 vCPUs (Intel Xeon Platinum 8175M).", "r²SCAN single point with band energies, 2 runs (5 atoms, 100 k-points): 3 s (bands at 10 k-points) and 5 s (bands at 60 k-points) on 4 vCPUs (AMD EPYC 9R45).", "Together these used 3.2 vCPU-minutes."]}}